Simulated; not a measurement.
{"formula": "Mn3Fe2RhAs3", "space_group": "Amm2", "property": "Bader charges", "method": {"name": "r²SCAN, with Bader's analysis of the density", "program": "our DFT code", "known_error": "In our tests on over 100 crystals, our DFT code's and VASP's mean charges of an element differed by 0.01 e in the median, and by about 0.3 e at most, in perchlorates, where our DFT code's match a calculation with all the electrons."}, "notes": ["Sites are numbered by element in the order of the structure's list, and are given only where an element's atoms differ by 0.05 e or more.", "A Bader charge is not an oxidation state: in a salt it's usually smaller, and in an alloy it also counts how the atoms share the space.", "Our own script averages the atoms' charges, and gives any maximum of the density on a bond between two like atoms of a non-metal or metalloid to those atoms.", "Electrons between the atoms, as in an electride, count as an atom's unless the density has a maximum there.", "The remaining notes are on the crystal's structure and ground state.", "r²SCAN puts the magnetic metals Cr, Fe and Co too low in energy beside many of their compounds, so one that has been made can seem unstable, most of all where that element is among its competing phases.", "r²SCAN can give a metal moments that are too large, or that the real one lacks, and can choose the wrong order.", "r²SCAN's large moments on Mn made several metals' volumes over 5% too large in our tests."], "values": {"mean_charges_e": {"Mn": 0.84, "Fe": 0.18, "Rh": -0.48, "As": -0.8}, "charges_of_unlike_sites_e": {"As1": -0.65, "As2": -0.87}, "mean_basin_volumes_Å3": {"Mn": 11.1, "Fe": 11.9, "Rh": 16.6, "As": 17.2}}, "structure": {"cell": {"a": 3.463, "b": 11.145, "c": 6.496}, "sites": [["Mn", "2a", 0, 0, 0], ["Mn", "4d", 0, 0.2077, 0.4085], ["Fe", "4e", 0.5, 0.1282, 0.7375], ["Rh", "2b", 0.5, 0, 0.3513], ["As", "2a", 0, 0, 0.614], ["As", "4e", 0.5, 0.1676, 0.1063]], "relaxed_in": "r²SCAN", "starting_structure": "a calculated one, made by putting other elements into a structure from the Materials Project or the Crystallography Open Database and relaxing it with the learned potential PET-OMat"}, "ground_state": {"method": "r²SCAN", "program": "our DFT code", "energy_above_hull_meV_per_atom": 57, "magnetic_order": "ferromagnetic"}, "run_times": {"this_property": ["Our DFT code, r²SCAN single point with Bader charges (9 atoms, 672 k-points, spin-polarised): 84 s on 16 vCPUs (AMD EPYC)."]}}